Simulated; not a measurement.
{"formula": "Sr2NiUO6", "space_group": "P2_1/c", "property": "surface energy and band edges", "of": {"face": "(0 1 0)", "termination": "half a plane of O, with half a plane of O at 0.40 Å and Sr at 1.46 Å beneath it as cut"}, "method": {"name": "r²SCAN+U (U = 2.4 eV on Ni and 1 eV on uranium) on a slab, with HSE06 for the band edges that are marked so", "program": "dft", "known_error": "Magnets with a gap are untested, and on ten faces of other crystals ionisation energies were on average 0.8 eV too low in r²SCAN and 0.4 eV off in HSE06, and up to 1.7 and 1.1 too low. No slab in those tests had a U."}, "notes": ["The slab was started in the crystal's magnetic order, and no other was tried at the face.", "The band edges are the crystal's own, and leave out the face's states in the gap.", "The moments are sizes, for each element's outermost atoms, however deep those lie. Each is within a sphere whose radius is about 0.4 of its atom's shortest bond, so a change in that bond at the face changes the value by that alone.", "The cut isn't flat, but goes round some atoms.", "The cut breaks 17.0 Sr–O (2.55 to 2.90 Å) and 8.5 Ni–O (2.09 Å) bonds per nm², besides 4.2 Sr–O (3.20 Å) contacts, for the two new faces together.", "With a U, the d or f electrons at a face may have several states, and no other was sought.", "The slab is bare and stoichiometric. A learned potential (PET-OMat) chose its cut and starting positions, from which r²SCAN+U relaxed it, with its middle held. A reconstruction may have been missed.", "The remaining notes are on the crystal's structure and ground state.", "In our tests on oxides of divalent Mn or Ni, the gap in r²SCAN with a U was mostly too narrow, by up to 1.8 eV.", "With spin–orbit coupling a gap in r²SCAN+U is usually too narrow, so it needn't be nearer the real one than the gap without.", "r²SCAN+U can choose the wrong magnetic order, or give one to a crystal that really has none."], "caution": "Some of these results are doubtful; see the notes after them.", "values": {"surface_energy_J_per_m2": 1.04, "ionisation_energy_eV": 5.99, "electron_affinity_eV": 4.01, "ionisation_energy_hse06_eV": 6.67, "electron_affinity_hse06_eV": 3.41, "gap_at_face_eV": 1.67, "filled_surface_states_above_valence_top_eV": 0.31, "tensile_surface_stress_averaged_over_directions_N_per_m": -0.3, "outer_atoms_move_out_from_slab_middle_A": {"O": -0.21}, "moment_within_spheres_of_topmost_atoms_μB": {"Ni": 1.59}, "their_moment_within_spheres_in_the_crystal_μB": {"Ni": 1.69}}, "structure": {"cell": {"a": 5.776, "b": 5.791, "c": 9.968, "beta": 125.13}, "sites": [["Sr", "4e", 0.2412, 0.0319, 0.7482], ["Ni", "2a", 0, 0, 0], ["U", "2d", 0.5, 0, 0.5], ["O", "4e", 0.1795, 0.2144, 0.4638], ["O", "4e", 0.2472, 0.7165, 0.4616], ["O", "4e", 0.322, 0.0157, 0.2504]], "relaxed_in": "r²SCAN+U (U = 2.4 eV on Ni and 1 eV on uranium)", "starting_structure": "a calculated one from the Materials Project", "slab": {"atoms": 60, "thickness_A": 17.4, "surface_cell": {"a": 5.78, "b": 8.15, "gamma": 89.7}}}, "ground_state": {"method": "r²SCAN+U", "program": "dft", "energy_above_hull_meV_per_atom": 23, "magnetic_order": "antiferromagnetic"}, "notes_on_the_results": {"notes": ["The band edges in HSE06 rest on its gap for the crystal, of 3.26 eV. Spin–orbit coupling, which is left out, may narrow this gap, as it does those of UO₃'s forms by 0.4 to 1.0 eV (Wei et al., 2025). Without it, HSE06's gaps for four of those are 0.3 to 1.3 eV wider than the measured ones.", "The surface stress isn't converged with thickness: a thinner slab gives -0.6 N/m.", "The values leave out spin–orbit coupling, which takes the crystal's gap from 1.98 to 1.71 eV, and can move both band edges."]}, "run_times": {"this_property": ["The learned potential PET-OMat, first guess at the structure, which DFT may not use (20 atoms): 11 s on 4 vCPUs (AMD EPYC).", "The learned potential PET-OMat, screening and relaxations of candidate slabs, 4 runs (at most 96 atoms): from 93 s (1 face) to 6.6 min (14 faces) on 16 vCPUs (AMD EPYC), summing to 13 min.", "r²SCAN+U relaxation in a fixed cell, 8 runs (spin-polarised, cell with vacuum): from 5.4 min (40 atoms, 9 k-points, 6 steps) to 33 min (60 atoms, 6 k-points, 11 steps) on 16 vCPUs, summing to 1.9 h.", "r²SCAN+U single point, 16 runs (spin-polarised): from 30 s (20 atoms, 48 k-points) to 9.8 min (60 atoms, 16 k-points, cell with vacuum) on 16 vCPUs, summing to 60 min.", "r²SCAN+U single point with band energies, 5 runs (spin-polarised): from 11 s (20 atoms, 30 k-points, bands at 1 k-point) to 28 min (60 atoms, 12 k-points, bands at 29 k-points, cell with vacuum) on 16 vCPUs, summing to 91 min.", "HSE06 single point with band energies (20 atoms, 30 k-points, bands at 3 k-points, spin-polarised): 4.2 min on 16 vCPUs (AMD EPYC).", "HSE06 single point, 4 runs (40 atoms, spin-polarised, cell with vacuum): from 27 min (9 k-points) to 36 min (6 k-points) on 16 vCPUs, summing to 2.1 h.", "Together these used 108 vCPU-hours.", "These runs were for 4 cuts of its faces together."]}}